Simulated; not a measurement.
{"formula": "Y6Fe2Cu", "space_group": "Immm", "property": "orbital make-up of the electronic states", "method": {"name": "r²SCAN, with Löwdin's projections of the states", "program": "our DFT code", "known_error": "In our tests on 61 crystals, our DFT code and VASP agreed within 0.05 eV on a centre and 1 point on a share nine times in ten, but another choice of orbitals often changes a share by 10 to 60% of itself, and typically moves a centre by 0.1 eV, or by 0.3 for an early metal's d and 0.7 for a metal's p."}, "notes": ["Our DFT code projects the states on free atoms' orbitals, made orthogonal by Löwdin's method, and our own script averages over energy, so counts and shares are approximate.", "A shell's centre is the mean energy of the middle 80% of its filled states, over all its element's atoms, and its marks are the means around their 10% and 90% points. Its count includes its share of the bonds, so a formally empty shell has one too.", "Energies are from the Fermi level, and states are counted down to −12 eV, or −17 for Y 4d. A shell may have gaps between its marks, so its centre is a mean and needn't be a level. Weight in a distant band can pull a mark far out, and the centre too.", "Densities of states are of both spins, and are converged to about 5%, except beside narrow peaks and in dips. Those at the Fermi level are averaged over about 0.1 eV, so beside a steep edge they take in its tail.", "The rest of the states lies in shells that aren't named, such as most elements' outer s, or in no orbital, as between the atoms. Most metals' empty p shells aren't projected on, so their neighbours' counts and shares take in part of that weight.", "The d shell of Y is wide enough to take in part of the neighbours' states, so its weight in the filled states and at the Fermi level can be too high.", "The remaining notes are on the crystal's structure and ground state.", "r²SCAN puts the magnetic metals Cr, Fe and Co too low in energy beside many of their compounds, so one that has been made can seem unstable, most of all where that element is among its competing phases.", "r²SCAN can give a metal moments that are too large, or that the real one lacks, and can choose the wrong order."], "structure": {"cell": {"a": 9.699, "b": 9.403, "c": 9.894}, "sites": [["Y", "8l", 0, 0.3082, 0.246], ["Y", "8m", 0.1987, 0, 0.1823], ["Y", "8n", 0.2669, 0.321, 0], ["Fe", "4g", 0, 0.1244, 0], ["Fe", "4i", 0, 0, 0.3903], ["Cu", "2b", 0, 0.5, 0.5], ["Cu", "2d", 0.5, 0, 0.5]], "relaxed_in": "r²SCAN", "starting_structure": "a guess, made by putting other elements into a known structure and scaling its cell"}, "values": {"filled_shells": {"Y 4d": {"electrons_per_atom": 2.1, "centre_eV": -1.32, "lower_mark_eV": -3.1, "upper_mark_eV": -0.2}, "Fe 3d": {"electrons_per_atom": 6.8, "centre_eV": -2.21, "lower_mark_eV": -3.4, "upper_mark_eV": -0.7}, "Cu 3d": {"electrons_per_atom": 9.7, "centre_eV": -2.86, "lower_mark_eV": -3.1, "upper_mark_eV": -2.5}}, "states_at_the_fermi_level_per_eV_per_atom": 0.99, "mean_states_per_eV_per_atom_in_ranges_from_the_fermi_level": {"−1.5 to 0 eV": 1.01, "−0.3 to 0 eV": 1.06, "0 to 0.3 eV": 0.83, "0 to 1.5 eV": 1.1}, "shares_at_the_fermi_level_percent": {"Y 4d": 67, "Fe 3d": 15, "Cu 3d": 2, "the rest": 16}, "states_at_the_fermi_level_per_eV_per_atom_of_its_element": {"Y 4d": 0.99, "Fe 3d": 0.67, "Cu 3d": 0.16}}, "ground_state": {"method": "r²SCAN", "program": "our DFT code", "energy_above_hull_meV_per_atom": 100, "magnetic_order": "antiferromagnetic"}, "notes_on_the_results": {"notes": ["Within 1.5 eV of the Fermi level the density of states, per eV and atom and averaged over about 0.1 eV, is highest (1.67) at the upper end of that range. Within 1.5 eV of the Fermi level it is lowest (0.77) at −1.15 eV."]}, "run_times": {"this_property": ["Our DFT code, r²SCAN single point with density of states (36 atoms, 4×4×4 k-mesh, 7×7×7 k-mesh for the density of states, spin-polarised): 32 min on 16 vCPUs (Intel Xeon)."]}}